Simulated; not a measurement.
{"material": "amorphous Ta₀.₇Y₀.₃O₂.₂ on GaN", "family": "amorphous insulators on GaN and silicon carbide", "design": {"channel": "GaN", "host": "Ta", "guest": "Y", "share": 0.3, "nitrogen": 0}, "what": "one cell of amorphous Ta₀.₇Y₀.₃O₂.₂", "formula": "Ta21Y9O66", "method": "Quenched from the melt with the learned potential PET-MAD, which also gave the vibrations, and relaxed with its cell in r²SCAN (our DFT code). The gap with vibrations is from one snapshot, so its difference from the gap at rest is noisy. A gap is at Γ. It passes over one filled level for every 20 anions, and up to as many empty ones that are spread over fewer than ten atoms. The optical permittivity is from r²SCAN in VASP.", "check_against_measurements": {"summary": "Barriers for holes were compared with 18 photoemission values from three groups, mostly of simple oxides on GaN. A change of insulator within one group's values was 0.63 eV off, against 1.03 eV for predicting no change, but among the metal oxides alone it was hardly better than predicting no change. Barriers for electrons failed the same check (1.6 eV off, no better than no change), and oxynitrides, the interface's own dipole and the other properties are unchecked.", "properties": {"barrier for holes": {"bar": "missed, with an error in a change of 0.63 eV, where 0.5 was allowed and predicting no change gives 1.03", "least_change_taken_as_resolved": "0.65 eV"}}, "failed": {"barrier for electrons": "an error in a change of 1.63 eV, against a bar of 0.50 and 1.60 for predicting no change"}}, "known_limit": "Against 12 measured cases on GaN and SiC, ten of this method's conduction edges were within about 0.8 eV, as often high as low. MgO's was about 3 eV too low, and that of an oxide of Al and Ti 1.5 eV too high. So a change in the barrier for electrons between insulators was no better than predicting none.", "caveats": ["By our own rule, a cell is partly crystallised if its cations' strongest Bragg peak is over half a perfect crystal's. Glassy ones have 0.15 to 0.4 of it, and some lie between.", "The hybrid's gaps of these glasses can miss those of real films by about 2 eV either way. Silica's is 9.9 eV against a measured 8.9 (Afanas'ev and Stesmans, 2000), and MgO's barriers on GaN are 2.3 eV for holes and 0.1 for electrons, against a measured 1.2 and 2.8 (Supardan and colleagues, 2019)."], "quench_ps": 14.4, "partly_crystallised": false, "density_g_cm3": 6.273, "optical_permittivity_zz": 3.612, "gap_ev": {"r2scan": 4.219, "hse06": 5.286, "dielectric_dependent_pbe0": 6.307, "dielectric_dependent_pbe0_with_vibrations": 6.223}, "cations": {"Ta": {"anions_around": 5.429, "median_bond_angstrom": 1.951}, "Y": {"anions_around": 6.778, "median_bond_angstrom": 2.306}}, "largest_force_left_ev_angstrom": 0.033, "structure_from_learned_potential": {"lattice_angstrom": [[11.45, 0.0, 0.0], [0.0, 11.45, 0.0], [0.0, 0.0, 11.45]], "sites_fractional": [["Y", 0.3639, 0.0277, 0.8853], ["Ta", 0.7812, 0.2048, 0.6383], ["O", 0.1338, 0.8088, 0.1088], ["Ta", 0.0974, 0.0992, 0.3485], ["O", 0.0978, 0.4045, 0.849], ["O", 0.6259, 0.6429, 0.6449], ["O", 0.8, 0.5193, 0.5222], ["Ta", 0.652, 0.172, 0.9139], ["O", 0.0746, 0.7566, 0.7955], ["O", 0.2717, 0.8969, 0.5293], ["O", 0.4102, 0.4154, 0.7377], ["O", 0.01, 0.6544, 0.5719], ["Ta", 0.1839, 0.8337, 0.6678], ["O", 0.4377, 0.4988, 0.2636], ["O", 0.3893, 0.9329, 0.2847], ["O", 0.2387, 0.1719, 0.3903], ["O", 0.2771, 0.7065, 0.6766], ["O", 0.5669, 0.28, 0.825], ["O", 0.7938, 0.3551, 0.7041], ["O", 0.8879, 0.3208, 0.1413], ["Ta", 0.1878, 0.4099, 0.9855], ["O", 0.6883, 0.1608, 0.2557], ["Y", 0.4809, 0.4348, 0.9225], ["O", 0.8661, 0.8191, 0.3956], ["Ta", 0.9617, 0.1908, 0.0382], ["O", 0.1501, 0.9674, 0.2638], ["Y", 0.0959, 0.6772, 0.9846], ["O", 0.7248, 0.6573, 0.1417], ["O", 0.0657, 0.4983, 0.0926], ["O", 0.0264, 0.2399, 0.297], ["Ta", 0.0426, 0.286, 0.7367], ["Y", 0.2671, 0.1019, 0.5809], ["Y", 0.9682, 0.8828, 0.1955], ["Ta", 0.7227, 0.2795, 0.159], ["O", 0.073, 0.0485, 0.5035], ["O", 0.1759, 0.2162, 0.7081], ["O", 0.2298, 0.9638, 0.7493], ["Ta", 0.7167, 0.5156, 0.7063], ["O", 0.0188, 0.8713, 0.6156], ["O", 0.276, 0.7271, 0.3036], ["O", 0.3456, 0.5223, 0.4748], ["Ta", 0.9173, 0.7537, 0.7193], ["Ta", 0.6561, 0.4045, 0.4388], ["Y", 0.3481, 0.3488, 0.3767], ["O", 0.9436, 0.1812, 0.6498], ["O", 0.3253, 0.3279, 0.9794], ["O", 0.6079, 0.2975, 0.0421], ["Ta", 0.4716, 0.2753, 0.672], ["O", 0.9913, 0.4887, 0.3541], ["O", 0.5211, 0.5711, 0.0576], ["O", 0.7689, 0.2869, 0.4738], ["O", 0.5238, 0.7098, 0.268], ["O", 0.2473, 0.5587, 0.9708], ["Y", 0.622, 0.1034, 0.4304], ["Y", 0.4263, 0.5917, 0.6488], ["O", 0.454, 0.7318, 0.4885], ["O", 0.5934, 0.9053, 0.4337], ["O", 0.6253, 0.7706, 0.9584], ["O", 0.7869, 0.17, 0.0246], ["O", 0.7449, 0.1271, 0.7844], ["O", 0.4386, 0.0524, 0.4923], ["Ta", 0.0503, 0.3938, 0.2257], ["O", 0.593, 0.4235, 0.5937], ["Ta", 0.3918, 0.6327, 0.3565], ["Ta", 0.4229, 0.8993, 0.4378], ["O", 0.6296, 0.5662, 0.3914], ["O", 0.861, 0.5973, 0.7367], ["O", 0.9953, 0.0479, 0.092], ["O", 0.3976, 0.1435, 0.7336], ["O", 0.8103, 0.8235, 0.6109], ["O", 0.8469, 0.7983, 0.8605], ["O", 0.984, 0.2034, 0.8786], ["O", 0.5485, 0.0592, 0.9431], ["O", 0.2921, 0.9964, 0.0592], ["O", 0.3697, 0.7685, 0.08], ["Ta", 0.9621, 0.5156, 0.5154], ["Ta", 0.5959, 0.5772, 0.2028], ["Ta", 0.2759, 0.8783, 0.1643], ["O", 0.2026, 0.4009, 0.2637], ["O", 0.6088, 0.1891, 0.6052], ["O", 0.0998, 0.2809, 0.0781], ["O", 0.4188, 0.8534, 0.8586], ["O", 0.5403, 0.3018, 0.3903], ["O", 0.3627, 0.2775, 0.5513], ["O", 0.0293, 0.4015, 0.6096], ["Ta", 0.468, 0.7319, 0.9494], ["Ta", 0.9123, 0.9424, 0.4929], ["O", 0.937, 0.0161, 0.3401], ["Ta", 0.7821, 0.7703, 0.022], ["O", 0.6858, 0.4199, 0.2433], ["Y", 0.682, 0.7382, 0.4797], ["O", 0.7908, 0.0514, 0.5304], ["O", 0.9323, 0.7177, 0.0687], ["O", 0.4449, 0.6144, 0.8414], ["O", 0.7946, 0.9022, 0.1047], ["O", 0.6571, 0.4994, 0.8489]]}, "structure_after_r2scan": {"lattice_angstrom": [[11.66, -0.037, 0.042], [-0.037, 11.377, 0.359], [0.042, 0.359, 11.299]], "sites_fractional": [["Y", 0.3757, 0.9956, 0.8903], ["Ta", 0.7797, 0.1964, 0.6505], ["O", 0.1307, 0.8281, 0.0934], ["Ta", 0.104, 0.0975, 0.3471], ["O", 0.1088, 0.4018, 0.8308], ["O", 0.6258, 0.6378, 0.6398], ["O", 0.7958, 0.5165, 0.5166], ["Ta", 0.6494, 0.1621, 0.9315], ["O", 0.0784, 0.7407, 0.7832], ["O", 0.2711, 0.8983, 0.5216], ["O", 0.4138, 0.4068, 0.7437], ["O", 0.004, 0.6511, 0.5652], ["Ta", 0.1872, 0.8233, 0.663], ["O", 0.4357, 0.4994, 0.2646], ["O", 0.3861, 0.9299, 0.2787], ["O", 0.2422, 0.1706, 0.3885], ["O", 0.2786, 0.6966, 0.6697], ["O", 0.5636, 0.268, 0.8358], ["O", 0.7873, 0.3469, 0.7082], ["O", 0.8858, 0.3325, 0.1455], ["Ta", 0.1818, 0.4363, 0.9729], ["O", 0.6962, 0.1626, 0.2685], ["Y", 0.4888, 0.4289, 0.9285], ["O", 0.86, 0.8264, 0.398], ["Ta", 0.9605, 0.2057, 0.0451], ["O", 0.1538, 0.9621, 0.2683], ["Y", 0.0709, 0.6953, 0.9834], ["O", 0.7202, 0.6654, 0.1521], ["O", 0.0657, 0.5126, 0.0854], ["O", 0.0339, 0.2423, 0.2941], ["Ta", 0.0458, 0.28, 0.7338], ["Y", 0.2716, 0.0966, 0.5852], ["Y", 0.9666, 0.8893, 0.1998], ["Ta", 0.725, 0.2846, 0.1649], ["O", 0.0729, 0.0518, 0.506], ["O", 0.1715, 0.2017, 0.706], ["O", 0.2375, 0.9422, 0.752], ["Ta", 0.7144, 0.5069, 0.705], ["O", 0.0212, 0.8635, 0.6085], ["O", 0.2674, 0.7191, 0.2772], ["O", 0.3423, 0.5187, 0.473], ["Ta", 0.9243, 0.7375, 0.7126], ["Ta", 0.6531, 0.4036, 0.4406], ["Y", 0.3483, 0.3476, 0.3773], ["O", 0.9387, 0.175, 0.6598], ["O", 0.3215, 0.3688, 0.9985], ["O", 0.6052, 0.2912, 0.0521], ["Ta", 0.472, 0.267, 0.681], ["O", 0.9841, 0.495, 0.3452], ["O", 0.5246, 0.5745, 0.0548], ["O", 0.7624, 0.2846, 0.4812], ["O", 0.5126, 0.7122, 0.2576], ["O", 0.2209, 0.5912, 0.9415], ["Y", 0.6218, 0.1043, 0.4429], ["Y", 0.4267, 0.5854, 0.6461], ["O", 0.4405, 0.7299, 0.479], ["O", 0.5913, 0.9042, 0.4353], ["O", 0.6395, 0.7664, 0.9509], ["O", 0.7885, 0.18, 0.0343], ["O", 0.7415, 0.1173, 0.8023], ["O", 0.44, 0.0522, 0.4914], ["Ta", 0.0529, 0.4015, 0.2247], ["O", 0.5912, 0.418, 0.5982], ["Ta", 0.3827, 0.6342, 0.3476], ["Ta", 0.4225, 0.9016, 0.4347], ["O", 0.6241, 0.5699, 0.3921], ["O", 0.8592, 0.5834, 0.7308], ["O", 0.001, 0.0632, 0.1053], ["O", 0.395, 0.1325, 0.7455], ["O", 0.8136, 0.819, 0.6177], ["O", 0.8768, 0.7668, 0.874], ["O", 0.98, 0.2112, 0.883], ["O", 0.5485, 0.0459, 0.9658], ["O", 0.2855, 0.0184, 0.058], ["O", 0.3754, 0.8049, 0.044], ["Ta", 0.9551, 0.5145, 0.5072], ["Ta", 0.5909, 0.5804, 0.2053], ["Ta", 0.2705, 0.886, 0.1549], ["O", 0.1989, 0.4138, 0.2717], ["O", 0.6071, 0.1807, 0.6197], ["O", 0.0948, 0.3009, 0.0735], ["O", 0.459, 0.848, 0.8192], ["O", 0.5395, 0.3002, 0.3975], ["O", 0.3661, 0.2723, 0.5573], ["O", 0.0237, 0.3941, 0.5978], ["Ta", 0.4825, 0.7319, 0.9356], ["Ta", 0.9119, 0.9461, 0.4963], ["O", 0.9421, 0.0219, 0.3414], ["Ta", 0.7888, 0.7723, 0.0273], ["O", 0.6802, 0.4228, 0.2462], ["Y", 0.6867, 0.7403, 0.4762], ["O", 0.7916, 0.0498, 0.5388], ["O", 0.9282, 0.7233, 0.1046], ["O", 0.45, 0.6093, 0.8397], ["O", 0.8019, 0.9129, 0.0892], ["O", 0.6613, 0.4909, 0.853]]}, "run_times": ["r²SCAN and HSE06 on the channel's crystal in our DFT code (4 atoms): 11 s on 16 vCPUs (Intel Xeon).", "melt, quench and vibrations of the glass with PET-MAD, 6 runs (96 atoms): 1,650 to 1,811 s each on 4 vCPUs (AMD EPYC).", "r²SCAN relaxation of the glass in our DFT code, 6 runs (96 atoms): 253 to 549 s each on 16 vCPUs (AMD EPYC, Intel Xeon).", "levels of the glass in our DFT code, once with HSE06 and twice with dielectric-dependent PBE0, 6 runs (96 atoms): 205 to 773 s each on 16 vCPUs (AMD EPYC, Intel Xeon).", "melt and quench of the insulator on the channel with PET-MAD, 10 runs (273 atoms): 697 to 4,162 s each on 16 vCPUs (AMD EPYC, Intel Xeon).", "r²SCAN relaxation of the stack in our DFT code, 10 runs (363 atoms): 360 to 824 s each on 16 vCPUs (AMD EPYC, Intel Xeon)."]}